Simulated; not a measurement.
{"formula": "CoGe2F6", "space_group": "C2/c", "property": "phonon spectrum", "method": {"name": "harmonic phonons by finite displacements in r²SCAN+U", "program": "Our DFT code for the forces and phonopy 4.13 for the interpolation, with our own scripts for the force constants and sums", "known_error": "In our tests of r²SCAN, 11 of 136 crystals with a measured structure had an imaginary mode, and in 7 crystals whose lowest mode was at 20i to 73i cm⁻¹, VASP's lay within 9 cm⁻¹ of it."}, "notes": ["The force constants are from frozen waves at 6 distinct wavevectors, on a superlattice that is at least 10 Å across.", "The LO–TO splitting is from Born charges and ε∞ found by perturbation theory in our DFT code with PBEsol+U, on the crystal as relaxed in PBEsol+U, with a U of 3.32 eV on Co, so the longitudinal modes and the highest frequency are less sure than the rest.", "The optical frequencies at Γ are without the shift of the longitudinal modes.", "The zone's boundary is listed only where a wave doubles the cell.", "The dispersion's lines are in the reciprocal axes of the conventional cell, and run from Γ up to the wave that doubles the primitive cell. A point with * is interpolated, which is least sure for the lowest branches, and can make a real mode imaginary. At ζ = 0 the longitudinal modes have their shift for that direction.", "A negative frequency is an imaginary one.", "Wavevectors q are in the reciprocal axes of the conventional cell. After ≡ comes the shortest equivalent one.", "The remaining notes are on the crystal's structure and ground state.", "In our tests on five chlorides and bromides, the gap in r²SCAN with a U was up to 1.5 eV too narrow. We have tested no fluoride, whose gap may be several eV too narrow.", "r²SCAN+U can choose the wrong magnetic order, or give one to a crystal that really has none."], "caution": "Some of these results are doubtful; see the notes after them.", "values": {"has_imaginary_modes": true, "most_imaginary_frequency_cm-1": -78, "most_imaginary_at": "q = (1, 0, 0) ≡ (0, 1, 0)", "highest_frequency_cm-1": 569, "optical_frequencies_at_gamma_cm-1": [-26, 37, 58, 64, 72, 75, 78, 97, 104, 106, 106, 116, 120, 120, 126, 133, 136, 149, 165, 167, 171, 180, 193, 193, 208, 227, 232, 238, 250, 254, 260, 261, 274, 283, 291, 294, 302, 310, 312, 344, 352, 365, 379, 414, 428, 446, 458, 496, 500, 512, 517], "highest_longitudinal_frequency_at_gamma_cm-1": 569, "frequencies_at_zone_boundary_cm-1": {"q = (1, 0, 0) ≡ (0, 1, 0)": [-78, 22, 30, 30, 41, 71, 76, 83, 89, 97, 99, 102, 111, 114, 123, 125, 126, 136, 143, 145, 145, 152, 166, 170, 183, 205, 206, 208, 212, 215, 216, 245, 253, 254, 262, 271, 284, 301, 303, 314, 314, 335, 360, 361, 362, 403, 407, 419, 451, 456, 499, 501, 519, 561], "q = (1/2, 1/2, 0)": [-62, 30, 41, 46, 57, 58, 71, 75, 84, 87, 87, 96, 97, 117, 122, 128, 136, 136, 143, 148, 152, 156, 164, 176, 192, 202, 206, 208, 220, 234, 237, 248, 250, 254, 270, 278, 285, 286, 297, 305, 315, 316, 353, 356, 382, 392, 423, 424, 458, 459, 497, 515, 520, 534], "q = (1/2, 1/2, 1/2)": [-38, 24, 24, 38, 45, 64, 70, 73, 79, 93, 102, 105, 110, 114, 121, 123, 133, 133, 143, 144, 155, 156, 165, 170, 170, 183, 196, 210, 216, 227, 235, 240, 256, 258, 263, 270, 278, 283, 302, 306, 315, 316, 351, 358, 372, 388, 410, 428, 451, 469, 492, 520, 540, 550], "q = (1, 0, 1/2)": [-25, -25, 49, 49, 58, 58, 72, 72, 89, 89, 93, 93, 106, 106, 118, 118, 136, 136, 143, 143, 147, 147, 164, 164, 189, 189, 200, 200, 221, 221, 241, 241, 256, 256, 267, 267, 289, 289, 297, 297, 314, 314, 366, 366, 373, 373, 418, 418, 456, 456, 509, 509, 546, 546], "q = (0, 0, 1/2)": [-17, -17, 39, 39, 58, 58, 64, 64, 81, 81, 84, 84, 100, 100, 127, 127, 131, 131, 144, 144, 150, 150, 162, 162, 188, 188, 208, 208, 227, 227, 237, 237, 255, 255, 261, 261, 284, 284, 306, 306, 316, 316, 344, 344, 392, 392, 419, 419, 466, 466, 499, 499, 545, 545]}, "dispersion_cm-1": {"(ζ, 0, 0)": {"ζ = 0": [-26, 0, 0, 0, 58, 64, 72, 75, 78, 97, 104, 106, 106, 112, 120, 120, 126, 133, 136, 149, 163, 165, 167, 180, 188, 193, 193, 227, 232, 238, 247, 250, 254, 261, 274, 279, 283, 294, 302, 310, 312, 328, 344, 365, 379, 406, 414, 438, 446, 458, 496, 500, 517, 519], "ζ = 1/2*": [-63, 26, 46, 56, 57, 59, 64, 77, 81, 87, 93, 101, 101, 105, 124, 127, 127, 137, 144, 148, 156, 156, 158, 173, 197, 201, 204, 215, 222, 236, 236, 249, 249, 253, 261, 268, 284, 300, 304, 307, 310, 332, 355, 358, 384, 405, 412, 431, 448, 457, 497, 500, 517, 540], "ζ = 1": [-78, 22, 30, 30, 41, 71, 76, 83, 89, 97, 99, 102, 111, 114, 123, 125, 126, 136, 143, 145, 145, 152, 166, 170, 183, 205, 206, 208, 212, 215, 216, 245, 253, 254, 262, 271, 284, 301, 303, 314, 314, 335, 360, 361, 362, 403, 407, 419, 451, 456, 499, 501, 519, 561]}, "(0, ζ, 0)": {"ζ = 0": [-26, 0, 0, 0, 37, 58, 70, 72, 75, 78, 97, 104, 106, 107, 116, 120, 120, 126, 133, 136, 154, 165, 167, 171, 180, 193, 204, 209, 227, 232, 238, 251, 254, 260, 261, 274, 291, 294, 296, 310, 312, 315, 344, 352, 365, 400, 414, 428, 458, 467, 500, 512, 517, 562], "ζ = 1/2*": [-67, -12, 25, 45, 54, 60, 66, 75, 80, 89, 94, 97, 104, 118, 120, 122, 125, 130, 139, 143, 146, 165, 168, 174, 182, 194, 197, 211, 225, 227, 228, 241, 251, 258, 263, 269, 289, 299, 302, 308, 318, 323, 353, 354, 364, 401, 411, 423, 456, 461, 499, 506, 519, 561], "ζ = 1": [-78, 22, 30, 30, 41, 71, 76, 83, 89, 97, 99, 102, 111, 114, 123, 125, 126, 136, 143, 145, 145, 152, 166, 170, 183, 205, 206, 208, 212, 215, 216, 245, 253, 254, 262, 271, 284, 301, 303, 314, 314, 335, 360, 361, 362, 403, 407, 419, 451, 456, 499, 501, 519, 561]}, "(0, 0, ζ)": {"ζ = 0": [-26, 0, 0, 0, 54, 58, 64, 75, 78, 78, 97, 104, 106, 106, 120, 120, 122, 133, 133, 136, 149, 165, 167, 171, 180, 193, 193, 209, 227, 232, 238, 250, 254, 261, 261, 274, 283, 291, 294, 302, 310, 312, 344, 365, 379, 384, 414, 446, 448, 458, 496, 500, 517, 556], "ζ = 1/4*": [-33, 11, 25, 35, 61, 61, 63, 68, 73, 80, 86, 94, 107, 109, 120, 121, 126, 130, 136, 138, 151, 153, 167, 172, 191, 191, 196, 210, 215, 237, 240, 249, 250, 258, 262, 264, 286, 287, 299, 305, 313, 315, 342, 355, 387, 388, 413, 433, 455, 468, 497, 499, 527, 555], "ζ = 7/24*": [-33, 11, 27, 39, 59, 59, 64, 70, 73, 79, 84, 92, 105, 109, 121, 122, 125, 131, 138, 139, 151, 152, 164, 174, 188, 193, 196, 209, 217, 236, 241, 247, 248, 258, 262, 263, 285, 287, 301, 305, 314, 315, 341, 353, 389, 389, 413, 431, 457, 469, 497, 499, 530, 554], "ζ = 1/2": [-17, -17, 39, 39, 58, 58, 64, 64, 81, 81, 84, 84, 100, 100, 127, 127, 131, 131, 144, 144, 150, 150, 162, 162, 188, 188, 208, 208, 227, 227, 237, 237, 255, 255, 261, 261, 284, 284, 306, 306, 316, 316, 344, 344, 392, 392, 419, 419, 466, 466, 499, 499, 545, 545]}}, "density_of_states": {"bin_width_cm-1": 40, "percent_of_modes": [3, 10, 11, 14, 8, 9, 10, 10, 4, 4, 4, 4, 4, 3, 0], "percent_imaginary": 2.2}, "mean_frequency_cm-1": null, "zero_point_energy_meV_per_atom": null, "vibrational_entropy_J_per_K_mol_atoms": null, "isochoric_heat_capacity_J_per_K_mol_atoms": null}, "structure": {"cell": {"a": 9.169, "b": 11.004, "c": 5.476, "beta": 105.49}, "sites": [["Co", "4e", 0, 0.0704, 0.25], ["Ge", "8f", 0.1526, 0.3711, 0.141], ["F", "8f", 0.1074, 0.3701, 0.4518], ["F", "8f", 0.1188, 0.0658, 0.6206], ["F", "8f", 0.1381, 0.2007, 0.1487]], "relaxed_in": "r²SCAN+U (U = 2.3 eV on Co)", "starting_structure": "a calculated one from the Alexandria database"}, "ground_state": {"method": "r²SCAN+U", "program": "our DFT code", "energy_above_hull_meV_per_atom": 113, "magnetic_order": "ferromagnetic", "kind_of_order_is_decided_in_this_method": false}, "notes_on_the_results": {"notes": ["There are imaginary modes at 6 of the 6 wavevectors that were calculated. The lowest calculated mode is 78i cm⁻¹ at the zone-boundary point q = (1, 0, 0) ≡ (0, 1, 0). It has 83% of its kinetic energy on F. F moves furthest. So the crystal would distort at 0 K, unless zero-point motion prevents it. Heat can make such a structure stable, which harmonic phonons can't show.", "The sums over the modes don't count as values, since they need every mode to be real. With every imaginary mode, which is 2.2% of all, taken as a real one of the same size, the sums over the zone give a mean frequency of 228 cm⁻¹, a zero-point energy of 42.4 meV per atom, and at 298 K an entropy of 30.2 and a heat capacity of 22.0 J/(K·mol of atoms). The lowest gap in the spectrum runs from 476 to 490 cm⁻¹.", "The forces are those of its calculated ferromagnetic order at 0 K.", "The remaining notes are on the crystal's structure and ground state.", "The magnetic order is undecided, since the lowest states are too close to rank with confidence."]}, "run_times": {"this_property": ["Our DFT code, r²SCAN+U single point (18 atoms, 40 k-points, spin-polarised): 45 s on 4 vCPUs (AMD EPYC).", "Our DFT code, r²SCAN+U single point, 124 runs (spin-polarised): from 18 s (18 atoms, 40 k-points) to 73 s (36 atoms, 20 k-points) on 16 vCPUs, summing to 88 min.", "Our DFT code, PBEsol+U single point, 4 runs (18 atoms, spin-polarised): from 9 s (24 k-points, light settings) to 18 s (45 k-points) on 4 vCPUs (AMD EPYC), summing to 53 s.", "Our DFT code, PBEsol+U search for the lowest filling of the orbitals, 2 runs (18 atoms, 12 k-points, spin-polarised, light settings): 12 to 60 s each on 4 vCPUs (AMD EPYC).", "Our DFT code, PBEsol+U relaxation, 2 runs (18 atoms, spin-polarised): 19 s (168 k-points, 2 steps) and 23 s (45 k-points, 11 steps) on 16 vCPUs (AMD EPYC).", "Our DFT code, PBEsol+U single point with band energies, 3 runs (18 atoms, 168 k-points, spin-polarised): from 13 s (bands at 17 k-points) to 17 s (bands at 98 k-points) on 16 vCPUs (AMD EPYC), summing to 45 s.", "Our DFT code, PBEsol+U DFPT permittivity and Born charges with their ground state (18 atoms, 45 k-points, spin-polarised): 4.1 min on 16 vCPUs (AMD EPYC).", "phonopy, phonon spectrum and thermal properties from given force constants (18 atoms): 6 s on 4 vCPUs (AMD EPYC).", "phonopy, phonon density of states from given force constants (18 atoms): 4 s on 4 vCPUs (AMD EPYC).", "phonopy, phonon dispersion from given force constants (18 atoms): 2 s on 4 vCPUs (AMD EPYC).", "Together these used 25 vCPU-hours."]}}